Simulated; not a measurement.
{"formula": "Ca2AlTaO6", "space_group": "P4mm", "property": "relaxed structure and formation energy", "method": {"name": "r²SCAN", "program": "dft", "known_error": "On oxides and halides in our tests, it missed measured formation enthalpies by 0.07 eV per atom and volumes by 1% on average. Its competing phases and elements may have used any of our builds. Put on one zero, their energies agreed within 0.13 meV per atom in nine of ten, but about one magnetic run in fifty ended in another state."}, "notes": ["A learned potential took the relaxation's first steps, and DFT finished it. No distortion of lower symmetry was looked for, except any that an order of spins or orbitals brings, so the crystal may be unstable against one.", "The values with spin–orbit coupling rest on a further run, with no atom moved. All the others leave it out.", "The hull is built from a list of measured and predicted phases of these elements, in the same method. Most of those were relaxed by a learned potential and then loosely by DFT, which in a few left the potential's cell as it was.", "In our tests the cohesive energies of 22 transition metals missed by 0.4 eV per atom on average, and a compound carries its elements' errors in proportion.", "A label such as O1 counts that element's sites, in the structure's order.", "The formation energy is relative to fcc Ca, fcc Al, bcc Ta and O₂ molecules.", "In a wide-gap oxide of Ti, V, Nb, Ta, Mo or W, the gap in r²SCAN is typically 0 to 15% below the measured edge of absorption, by our tests.", "With spin–orbit coupling a gap in r²SCAN is usually too narrow, so it needn't be nearer the real one than the gap without."], "caution": "Some of these results are doubtful; see the notes after them.", "structure": {"cell": {"a": 5.396, "c": 3.918}, "sites": [["Ca", "2c", 0.5, 0, 0], ["Al", "1a", 0, 0, 0.4856], ["Ta", "1b", 0.5, 0.5, 0.4885], ["O", "1a", 0, 0, 0.9813], ["O", "1b", 0.5, 0.5, 0.9846], ["O", "4d", 0.2459, 0.2459, 0.4791]], "relaxed_in": "r²SCAN", "before_relaxation": {"source": "a calculated one from the Alexandria database", "space_group": "P4mm", "cell": {"a": 5.446, "c": 3.968}, "sites": [["Ca", "2c", 0.5, 0, 0], ["Al", "1a", 0, 0, 0.4659], ["Ta", "1b", 0.5, 0.5, 0.4714], ["O", "1a", 0, 0, 0.9545], ["O", "1b", 0.5, 0.5, 0.9621], ["O", "4d", 0.246, 0.246, 0.4494]]}}, "values": {"formation_energy_eV_per_atom": -3.26, "energy_above_hull_meV_per_atom": 105, "cohesive_energy_eV_per_atom": 6.54, "band_gap_eV": 3.29, "gap_is_direct": false, "least_direct_gap_eV": 3.7, "density_g_per_cm3": 5.59, "volume_Å3_per_atom": 11.41, "magnetic_order": "none", "formation_energy_with_spin_orbit_eV_per_atom": -3.259, "band_gap_with_spin_orbit_eV": 3.18, "least_direct_gap_with_spin_orbit_eV": 3.56, "dimensions_of_bonding": 3, "is_polar": true, "nearest_neighbours_Å": {"Al–O": 1.88, "Ta–O": 1.94, "Ca–O": 2.68}, "neighbours": {"Ca": "12 O (4 at 2.68, 4 at 2.70 and 4 at 2.79 Å) [CaO₁₂ cuboctahedron]", "Al": "6 O (4 at 1.88, 1 at 1.94 and 1 at 1.98 Å) [AlO₆ octahedron]", "Ta": "6 O (5 at 1.94 and 1 at 1.97 Å) [TaO₆ octahedron]", "O1": "2 Al at 1.94 and 1.98 Å (180° apart) and 4 Ca at 2.70 Å", "O2": "2 Ta at 1.94 and 1.97 Å (180° apart) and 4 Ca at 2.70 Å", "O3": "1 Al at 1.88 Å, 1 Ta at 1.94 Å (Al–O–Ta 178°) and 4 Ca (2 at 2.68 and 2 at 2.79 Å)"}, "shortest_distances_of_other_pairs_Å": {"Ca–Al": 3.3, "Ca–Ta": 3.31, "Ca–Ca": 3.82, "Al–Ta": 3.82, "Al–Al": 3.92, "Ta–Ta": 3.92}, "lowest_mixture_of_other_formulas": [{"formula": "Ca4Ta2O9", "space_group": "P2_1/c", "share_of_atoms": 0.75, "formation_energy_eV_per_atom": -3.342, "structure_is_from": "the Materials Project"}, {"formula": "Al2O3", "space_group": "R-3c", "share_of_atoms": 0.25, "formation_energy_eV_per_atom": -3.308, "structure_is_from": "the Materials Project"}], "energy_above_that_mixture_meV_per_atom": 74}, "notes_on_the_results": {"notes": ["Through its 12 O, Ca shares faces with 6 Ca, 4 Al and 4 Ta, and corners with 12 Ca. Through its 6 O, Al shares faces with 8 Ca, and corners with 2 Al (Al–O–Al 180°) and 4 Ta. Through its 6 O, Ta shares faces with 8 Ca, and corners with 4 Al and 2 Ta (Ta–O–Ta 180°).", "Without a learned potential's first steps, DFT ends in a similar structure, which isn't clearly lower.", "The crystal lies 105 meV per atom above another structure of this formula, one from OQMD in space group P2_1/c. That structure has a formation energy of −3.365 eV per atom and 11.1 Å³ per atom, and is listed with 20 atoms in its primitive cell. On its own mesh of k-points, that structure's gap is 4.8 eV in r²SCAN.", "No moments survive from a start with parallel spins.", "The band gap is indirect, from R to Γ. The least direct gap lies at Γ."]}, "run_times": {"relaxation_and_ground_state": ["The learned potential PET-MAD, first guess at the structure, which DFT may not use (10 atoms): 25 s on 4 vCPUs (AMD EPYC).", "r²SCAN single point, 3 runs (10 atoms): from 8 s (48 k-points) to 10 s (72 k-points, spin-polarised) on 4 vCPUs (Intel Xeon), summing to 28 s.", "r²SCAN relaxation, 5 runs (10 atoms): from 10 s (48 k-points, 5 steps) to 29 s (72 k-points, 8 steps) on 4 vCPUs (Intel Xeon), summing to 1.7 min.", "r²SCAN single point with band energies, 2 runs (10 atoms, 72 k-points): 10 s (bands at 7 k-points) and 17 s (bands at 59 k-points) on 4 vCPUs (Intel Xeon).", "r²SCAN+SOC single point with band energies (10 atoms, 48 k-points, bands at 12 k-points): 22 s on 4 vCPUs (Intel Xeon).", "r²SCAN+SOC single point with band energies (10 atoms, 48 k-points, with a search for the band edges over many further k-points): 10 s on 16 vCPUs (Intel Xeon).", "Together these used 16 vCPU-minutes."]}}